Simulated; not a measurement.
{"series": "On CuCl₂(001), HL hands one L to one Cu atom, and leaves with one of the surface's halogen atoms", "what_changes": "the ligand L", "about": "These values are gathered from the members' own records, and the series may have further members that aren't given here. A pair of members is compared in the methods that have both. The methods disagree on it if two put it in opposite orders, each by more than any stated margin, and it's otherwise too close to tell if one is within that margin. Signs are counted likewise. A percentage is null where the mean size is within the margin. Agreement between methods doesn't show that they're right.", "quantities": [{"quantity": "the barrier from the lowest earlier minimum on the surface to the saddle, in eV", "methods_and_checks": ["A model of a step in thermal atomic layer etching. Materials and reagents are varied systematically, so this pair needn't be a known or workable etch. A star marks what is bound to the surface. Each gas is the one written molecule, though some would condense or form dimers, as those of Al and Ga do strongly. Plane-wave PAW DFT on slabs in the DFT code, with no zero-point terms. A learned potential proposed the structures, r²SCAN+rVV10 converged them, and any other method is a single point on those. This sort missed our check against the temperatures at which chlorosilanes begin to exchange Cl for F on fluoride powders, which tests only an order. Over 14 cases, the path's highest point over the free reagent in r²SCAN+rVV10 put 16 of 22 like pairs (73%) in the measured order, where the mark was 75% and chance gives 50%. No other reagent or sort of surface was tested. Si(CH₃)₄, which doesn't react, lay above SiCl₄ on 5 of the 5 fluorides that have both values, where the mark was 5 of 6. No single step's measured barrier was found. RPBE has no dispersion term, so can put a state that dispersion binds, as it does a large adsorbed molecule, far too high. The methods' agreement is therefore also counted without it. A search with twice the effort and another seed led DFT to a highest saddle or a product over 0.1 eV lower in 8 of 28 repeated cases (by up to 1.19 eV), and to another sort of outcome in 3. On bare oxides alone, it found a lower one in 4 of 7. "], "members": [{"member": "HCOO", "note": "Cl* + HCOOH → HCOO* + HCl. H goes to a bridging Cl of the same Cu atom. HSE06-D3(BJ), RPBE and rev-vdW-DF2 are less sure here. Its own record lists a doubt. Its saddle is very loose, or another motion's.", "r²SCAN+rVV10": 2.03, "HSE06-D3(BJ)": 2.22, "rev-vdW-DF2": 1.81, "RPBE": 1.65}, {"member": "Me₂amd", "note": "Cl* + H(Me₂amd) → Me₂amd* + HCl. Me₂amd is N,N'-dimethylacetamidinate. H goes to a bridging Cl that isn't bonded to that Cu atom. The path also pulls the metal atom from its site. The path starts with the metal atom's site already opened, whose barrier is unknown. In r²SCAN+rVV10 this path's own products lie 0.1 eV above the saddle. No path was converged up to one of its minima, so a higher saddle may lie there. The gap all but closes on the way. Its path's highest saddle is another motion's."}, {"member": "acac", "note": "Cl* + Hacac → acac* + HCl. acac is acetylacetonate. H goes to a bridging Cl of the same Cu atom. The path starts with the metal atom's site already opened, whose barrier is unknown. No path was converged up to one of its minima, so a higher saddle may lie there. In r²SCAN+rVV10 another proposed path, which the kept run didn't follow, has a saddle 0.7 eV lower. HSE06-D3(BJ), RPBE and rev-vdW-DF2 are less sure here. Its own record lists a doubt.", "r²SCAN+rVV10": 1.86, "HSE06-D3(BJ)": 2.06, "rev-vdW-DF2": 1.63, "RPBE": 1.7}, {"member": "hfac", "note": "Cl* + Hhfac → hfac* + HCl. hfac is hexafluoroacetylacetonate. H goes to a bridging Cl that isn't bonded to that Cu atom. A learned potential found a lower route with no saddle. The path also pulls the metal atom from its site. In r²SCAN+rVV10 this path's own products lie 0.4 eV above the saddle. No path was converged up to one of its minima, so a higher saddle may lie there. In r²SCAN+rVV10 another proposed path, which the kept run didn't follow, has a saddle 0.5 eV lower. The gap all but closes on the way. HSE06-D3(BJ), RPBE and rev-vdW-DF2 are less sure here. Its own record lists a doubt.", "r²SCAN+rVV10": 1.87, "HSE06-D3(BJ)": 2.13, "rev-vdW-DF2": 1.61, "RPBE": 1.71}], "agreement": {"margin": 0.03, "all methods but RPBE": {"on_each_member's_sign": {"agree": 3, "disagree": 0}, "on_each_pair's_order": {"agree": 2, "disagree": 0, "too_close_to_tell": 1}}, "all methods": {"on_each_member's_sign": {"agree": 3, "disagree": 0}, "on_each_pair's_order": {"agree": 0, "disagree": 2, "too_close_to_tell": 1}}, "HSE06-D3(BJ) against r²SCAN+rVV10": {"on_each_member's_sign": {"agree": 3, "disagree": 0}, "on_each_pair's_order": {"agree": 2, "disagree": 0, "too_close_to_tell": 1}, "mean_difference": 0.217, "mean_absolute_difference_as_percent_of_the_mean_size": 11.3, "mean_absolute_difference_in_changes_between_members_as_percent_of_their_mean_size": 41.2}, "rev-vdW-DF2 against r²SCAN+rVV10": {"on_each_member's_sign": {"agree": 3, "disagree": 0}, "on_each_pair's_order": {"agree": 2, "disagree": 0, "too_close_to_tell": 1}, "mean_difference": -0.237, "mean_absolute_difference_as_percent_of_the_mean_size": 12.3, "mean_absolute_difference_in_changes_between_members_as_percent_of_their_mean_size": 23.5}, "RPBE against r²SCAN+rVV10": {"on_each_member's_sign": {"agree": 3, "disagree": 0}, "on_each_pair's_order": {"agree": 0, "disagree": 2, "too_close_to_tell": 1}, "mean_difference": -0.233, "mean_absolute_difference_as_percent_of_the_mean_size": 12.2, "mean_absolute_difference_in_changes_between_members_as_percent_of_their_mean_size": 129.4}}}, {"quantity": "the largest rise on the whole way from the reactants to the products, any desorption included, in eV", "methods_and_checks": ["A model of a step in thermal atomic layer etching. Materials and reagents are varied systematically, so this pair needn't be a known or workable etch. A star marks what is bound to the surface. Each gas is the one written molecule, though some would condense or form dimers, as those of Al and Ga do strongly. Plane-wave PAW DFT on slabs in the DFT code, with no zero-point terms. A learned potential proposed the structures, r²SCAN+rVV10 converged them, and any other method is a single point on those. This sort missed our check against the temperatures at which chlorosilanes begin to exchange Cl for F on fluoride powders, which tests only an order. Over 14 cases, the path's highest point over the free reagent in r²SCAN+rVV10 put 16 of 22 like pairs (73%) in the measured order, where the mark was 75% and chance gives 50%. No other reagent or sort of surface was tested. Si(CH₃)₄, which doesn't react, lay above SiCl₄ on 5 of the 5 fluorides that have both values, where the mark was 5 of 6. No single step's measured barrier was found. RPBE has no dispersion term, so can put a state that dispersion binds, as it does a large adsorbed molecule, far too high. The methods' agreement is therefore also counted without it. A search with twice the effort and another seed led DFT to a highest saddle or a product over 0.1 eV lower in 8 of 28 repeated cases (by up to 1.19 eV), and to another sort of outcome in 3. On bare oxides alone, it found a lower one in 4 of 7. "], "members": [{"member": "HCOO", "note": "Cl* + HCOOH → HCOO* + HCl. H goes to a bridging Cl of the same Cu atom. HSE06-D3(BJ), RPBE and rev-vdW-DF2 are less sure here. Its own record lists a doubt. Its saddle is very loose, or another motion's.", "r²SCAN+rVV10": 2.03, "HSE06-D3(BJ)": 2.22, "rev-vdW-DF2": 1.81, "RPBE": 1.74}, {"member": "Me₂amd", "note": "Cl* + H(Me₂amd) → Me₂amd* + HCl. Me₂amd is N,N'-dimethylacetamidinate. H goes to a bridging Cl that isn't bonded to that Cu atom. The path also pulls the metal atom from its site. The path starts with the metal atom's site already opened, whose barrier is unknown. In r²SCAN+rVV10 this path's own products lie 0.1 eV above the saddle. No path was converged up to one of its minima, so a higher saddle may lie there. The gap all but closes on the way. Its path ends far above the lowest product."}, {"member": "acac", "note": "Cl* + Hacac → acac* + HCl. acac is acetylacetonate. H goes to a bridging Cl of the same Cu atom. The path starts with the metal atom's site already opened, whose barrier is unknown. No path was converged up to one of its minima, so a higher saddle may lie there. In r²SCAN+rVV10 another proposed path, which the kept run didn't follow, has a saddle 0.7 eV lower. A rearrangement probably hides the desorption's cost, so it may be far too low. HSE06-D3(BJ), RPBE and rev-vdW-DF2 are less sure here. Its own record lists a doubt.", "r²SCAN+rVV10": 1.86, "HSE06-D3(BJ)": 2.06, "rev-vdW-DF2": 1.63, "RPBE": 1.92}, {"member": "hfac", "note": "Cl* + Hhfac → hfac* + HCl. hfac is hexafluoroacetylacetonate. H goes to a bridging Cl that isn't bonded to that Cu atom. A learned potential found a lower route with no saddle. The path also pulls the metal atom from its site. In r²SCAN+rVV10 this path's own products lie 0.4 eV above the saddle. No path was converged up to one of its minima, so a higher saddle may lie there. In r²SCAN+rVV10 another proposed path, which the kept run didn't follow, has a saddle 0.5 eV lower. The gap all but closes on the way. Its path ends far above the lowest product."}], "agreement": {"margin": 0.03, "all methods but RPBE": {"on_each_member's_sign": {"agree": 2, "disagree": 0}, "on_each_pair's_order": {"agree": 1, "disagree": 0}}, "all methods": {"on_each_member's_sign": {"agree": 2, "disagree": 0}, "on_each_pair's_order": {"agree": 0, "disagree": 1}}, "HSE06-D3(BJ) against r²SCAN+rVV10": {"on_each_member's_sign": {"agree": 2, "disagree": 0}, "on_each_pair's_order": {"agree": 1, "disagree": 0}, "mean_difference": 0.195, "mean_absolute_difference_as_percent_of_the_mean_size": 10.0, "mean_absolute_difference_in_changes_between_members_as_percent_of_their_mean_size": 5.9}, "rev-vdW-DF2 against r²SCAN+rVV10": {"on_each_member's_sign": {"agree": 2, "disagree": 0}, "on_each_pair's_order": {"agree": 1, "disagree": 0}, "mean_difference": -0.225, "mean_absolute_difference_as_percent_of_the_mean_size": 11.6, "mean_absolute_difference_in_changes_between_members_as_percent_of_their_mean_size": 5.9}, "RPBE against r²SCAN+rVV10": {"on_each_member's_sign": {"agree": 2, "disagree": 0}, "on_each_pair's_order": {"agree": 0, "disagree": 1}, "mean_difference": -0.115, "mean_absolute_difference_as_percent_of_the_mean_size": 9.0, "mean_absolute_difference_in_changes_between_members_as_percent_of_their_mean_size": 205.9}}}, {"quantity": "the saddle's energy from the gas, in eV", "methods_and_checks": ["A model of a step in thermal atomic layer etching. Materials and reagents are varied systematically, so this pair needn't be a known or workable etch. A star marks what is bound to the surface. Each gas is the one written molecule, though some would condense or form dimers, as those of Al and Ga do strongly. Plane-wave PAW DFT on slabs in the DFT code, with no zero-point terms. A learned potential proposed the structures, r²SCAN+rVV10 converged them, and any other method is a single point on those. This sort missed our check against the temperatures at which chlorosilanes begin to exchange Cl for F on fluoride powders, which tests only an order. Over 14 cases, the path's highest point over the free reagent in r²SCAN+rVV10 put 16 of 22 like pairs (73%) in the measured order, where the mark was 75% and chance gives 50%. No other reagent or sort of surface was tested. Si(CH₃)₄, which doesn't react, lay above SiCl₄ on 5 of the 5 fluorides that have both values, where the mark was 5 of 6. No single step's measured barrier was found. RPBE has no dispersion term, so can put a state that dispersion binds, as it does a large adsorbed molecule, far too high. The methods' agreement is therefore also counted without it. A search with twice the effort and another seed led DFT to a highest saddle or a product over 0.1 eV lower in 8 of 28 repeated cases (by up to 1.19 eV), and to another sort of outcome in 3. On bare oxides alone, it found a lower one in 4 of 7. "], "members": [{"member": "HCOO", "note": "Cl* + HCOOH → HCOO* + HCl. H goes to a bridging Cl of the same Cu atom. HSE06-D3(BJ), RPBE and rev-vdW-DF2 are less sure here. Its own record lists a doubt. Its saddle is very loose, or another motion's.", "r²SCAN+rVV10": 1.8, "HSE06-D3(BJ)": 1.99, "rev-vdW-DF2": 1.61, "RPBE": 1.74}, {"member": "Me₂amd", "note": "Cl* + H(Me₂amd) → Me₂amd* + HCl. Me₂amd is N,N'-dimethylacetamidinate. H goes to a bridging Cl that isn't bonded to that Cu atom. The path also pulls the metal atom from its site. The path starts with the metal atom's site already opened, whose barrier is unknown. In r²SCAN+rVV10 this path's own products lie 0.1 eV above the saddle. No path was converged up to one of its minima, so a higher saddle may lie there. The gap all but closes on the way. Its path's highest saddle is another motion's."}, {"member": "acac", "note": "Cl* + Hacac → acac* + HCl. acac is acetylacetonate. H goes to a bridging Cl of the same Cu atom. The path starts with the metal atom's site already opened, whose barrier is unknown. No path was converged up to one of its minima, so a higher saddle may lie there. In r²SCAN+rVV10 another proposed path, which the kept run didn't follow, has a saddle 0.7 eV lower. HSE06-D3(BJ), RPBE and rev-vdW-DF2 are less sure here. Its own record lists a doubt.", "r²SCAN+rVV10": 1.4, "HSE06-D3(BJ)": 1.58, "rev-vdW-DF2": 1.15, "RPBE": 1.92}, {"member": "hfac", "note": "Cl* + Hhfac → hfac* + HCl. hfac is hexafluoroacetylacetonate. H goes to a bridging Cl that isn't bonded to that Cu atom. A learned potential found a lower route with no saddle. The path also pulls the metal atom from its site. In r²SCAN+rVV10 this path's own products lie 0.4 eV above the saddle. No path was converged up to one of its minima, so a higher saddle may lie there. In r²SCAN+rVV10 another proposed path, which the kept run didn't follow, has a saddle 0.5 eV lower. The gap all but closes on the way. HSE06-D3(BJ), RPBE and rev-vdW-DF2 are less sure here. Its own record lists a doubt.", "r²SCAN+rVV10": 1.38, "HSE06-D3(BJ)": 1.69, "rev-vdW-DF2": 1.19, "RPBE": 2.03}], "agreement": {"margin": 0.03, "all methods but RPBE": {"on_each_member's_sign": {"agree": 3, "disagree": 0}, "on_each_pair's_order": {"agree": 2, "disagree": 0, "too_close_to_tell": 1}}, "all methods": {"on_each_member's_sign": {"agree": 3, "disagree": 0}, "on_each_pair's_order": {"agree": 0, "disagree": 2, "too_close_to_tell": 1}}, "HSE06-D3(BJ) against r²SCAN+rVV10": {"on_each_member's_sign": {"agree": 3, "disagree": 0}, "on_each_pair's_order": {"agree": 2, "disagree": 0, "too_close_to_tell": 1}, "mean_difference": 0.227, "mean_absolute_difference_as_percent_of_the_mean_size": 14.8, "mean_absolute_difference_in_changes_between_members_as_percent_of_their_mean_size": 31.0}, "rev-vdW-DF2 against r²SCAN+rVV10": {"on_each_member's_sign": {"agree": 3, "disagree": 0}, "on_each_pair's_order": {"agree": 2, "disagree": 0, "too_close_to_tell": 1}, "mean_difference": -0.21, "mean_absolute_difference_as_percent_of_the_mean_size": 13.8, "mean_absolute_difference_in_changes_between_members_as_percent_of_their_mean_size": 14.3}, "RPBE against r²SCAN+rVV10": {"on_each_member's_sign": {"agree": 3, "disagree": 0}, "on_each_pair's_order": {"agree": 0, "disagree": 2, "too_close_to_tell": 1}, "mean_difference": 0.37, "mean_absolute_difference_as_percent_of_the_mean_size": 26.9, "mean_absolute_difference_in_changes_between_members_as_percent_of_their_mean_size": 169.0}}}, {"quantity": "the adsorption energy, in eV", "methods_and_checks": ["A model of a step in thermal atomic layer etching. Materials and reagents are varied systematically, so this pair needn't be a known or workable etch. A star marks what is bound to the surface. Each gas is the one written molecule, though some would condense or form dimers, as those of Al and Ga do strongly. Plane-wave PAW DFT on slabs in the DFT code, with no zero-point terms. A learned potential proposed the structures, r²SCAN+rVV10 converged them, and any other method is a single point on those. This sort missed our check against the temperatures at which chlorosilanes begin to exchange Cl for F on fluoride powders, which tests only an order. Over 14 cases, the path's highest point over the free reagent in r²SCAN+rVV10 put 16 of 22 like pairs (73%) in the measured order, where the mark was 75% and chance gives 50%. No other reagent or sort of surface was tested. Si(CH₃)₄, which doesn't react, lay above SiCl₄ on 5 of the 5 fluorides that have both values, where the mark was 5 of 6. No single step's measured barrier was found. RPBE has no dispersion term, so can put a state that dispersion binds, as it does a large adsorbed molecule, far too high. The methods' agreement is therefore also counted without it. A search with twice the effort and another seed led DFT to a highest saddle or a product over 0.1 eV lower in 8 of 28 repeated cases (by up to 1.19 eV), and to another sort of outcome in 3. On bare oxides alone, it found a lower one in 4 of 7. "], "members": [{"member": "HCOO", "note": "Cl* + HCOOH → HCOO* + HCl. RPBE and rev-vdW-DF2 are less sure here. Its own record lists a doubt.", "r²SCAN+rVV10": -0.23, "HSE06-D3(BJ)": -0.23, "rev-vdW-DF2": -0.2, "RPBE": 0.09}, {"member": "Me₂amd", "note": "Cl* + H(Me₂amd) → Me₂amd* + HCl. Me₂amd is N,N'-dimethylacetamidinate. The gap all but closes on the way. RPBE and rev-vdW-DF2 are less sure here. Its own record lists a doubt.", "r²SCAN+rVV10": -0.67, "HSE06-D3(BJ)": -0.47, "rev-vdW-DF2": -0.76, "RPBE": 0.01}, {"member": "acac", "note": "Cl* + Hacac → acac* + HCl. acac is acetylacetonate. RPBE and rev-vdW-DF2 are less sure here. Its own record lists a doubt.", "r²SCAN+rVV10": -0.46, "HSE06-D3(BJ)": -0.48, "rev-vdW-DF2": -0.48, "RPBE": 0.22}, {"member": "hfac", "note": "Cl* + Hhfac → hfac* + HCl. hfac is hexafluoroacetylacetonate. The gap all but closes on the way. RPBE and rev-vdW-DF2 are less sure here. Its own record lists a doubt.", "r²SCAN+rVV10": -0.49, "HSE06-D3(BJ)": -0.44, "rev-vdW-DF2": -0.42, "RPBE": 0.32}], "agreement": {"margin": 0.03, "all methods but RPBE": {"on_each_member's_sign": {"agree": 4, "disagree": 0}, "on_each_pair's_order": {"agree": 3, "disagree": 0, "too_close_to_tell": 3}}, "all methods": {"on_each_member's_sign": {"agree": 0, "disagree": 3, "too_close_to_tell": 1}, "on_each_pair's_order": {"agree": 1, "disagree": 2, "too_close_to_tell": 3}}, "HSE06-D3(BJ) against r²SCAN+rVV10": {"on_each_member's_sign": {"agree": 4, "disagree": 0}, "on_each_pair's_order": {"agree": 3, "disagree": 0, "too_close_to_tell": 3}, "mean_difference": 0.0575, "mean_absolute_difference_as_percent_of_the_mean_size": 14.6, "mean_absolute_difference_in_changes_between_members_as_percent_of_their_mean_size": 52.6}, "rev-vdW-DF2 against r²SCAN+rVV10": {"on_each_member's_sign": {"agree": 4, "disagree": 0}, "on_each_pair's_order": {"agree": 5, "disagree": 0, "too_close_to_tell": 1}, "mean_difference": -0.0025, "mean_absolute_difference_as_percent_of_the_mean_size": 11.4, "mean_absolute_difference_in_changes_between_members_as_percent_of_their_mean_size": 39.3}, "RPBE against r²SCAN+rVV10": {"on_each_member's_sign": {"agree": 0, "disagree": 3, "too_close_to_tell": 1}, "on_each_pair's_order": {"agree": 3, "disagree": 2, "too_close_to_tell": 1}, "mean_difference": 0.623, "mean_absolute_difference_as_percent_of_the_mean_size": 134.6, "mean_absolute_difference_in_changes_between_members_as_percent_of_their_mean_size": 108.9}}}, {"quantity": "the reaction energy, in eV", "methods_and_checks": ["A model of a step in thermal atomic layer etching. Materials and reagents are varied systematically, so this pair needn't be a known or workable etch. A star marks what is bound to the surface. Each gas is the one written molecule, though some would condense or form dimers, as those of Al and Ga do strongly. Plane-wave PAW DFT on slabs in the DFT code, with no zero-point terms. A learned potential proposed the structures, r²SCAN+rVV10 converged them, and any other method is a single point on those. This sort missed our check against the temperatures at which chlorosilanes begin to exchange Cl for F on fluoride powders, which tests only an order. Over 14 cases, the path's highest point over the free reagent in r²SCAN+rVV10 put 16 of 22 like pairs (73%) in the measured order, where the mark was 75% and chance gives 50%. No other reagent or sort of surface was tested. Si(CH₃)₄, which doesn't react, lay above SiCl₄ on 5 of the 5 fluorides that have both values, where the mark was 5 of 6. No single step's measured barrier was found. RPBE has no dispersion term, so can put a state that dispersion binds, as it does a large adsorbed molecule, far too high. The methods' agreement is therefore also counted without it. A search with twice the effort and another seed led DFT to a highest saddle or a product over 0.1 eV lower in 8 of 28 repeated cases (by up to 1.19 eV), and to another sort of outcome in 3. On bare oxides alone, it found a lower one in 4 of 7. "], "members": [{"member": "HCOO", "note": "Cl* + HCOOH → HCOO* + HCl. RPBE and rev-vdW-DF2 are less sure here. Its own record lists a doubt.", "r²SCAN+rVV10": 0.66, "HSE06-D3(BJ)": 0.83, "rev-vdW-DF2": 0.76, "RPBE": 1.06}, {"member": "Me₂amd", "note": "Cl* + H(Me₂amd) → Me₂amd* + HCl. Me₂amd is N,N'-dimethylacetamidinate. The gap all but closes on the way. The surface after is in the lowest form that was found with the ligand on that atom, and not the path's own. In that form the metal atom has moved by 1.9 Å, and the value includes that. In that form, one Me₂amd is more a radical than an anion. r²SCAN+rVV10 chose that product, and in RPBE the path's own is lower. Its own record lists a doubt.", "r²SCAN+rVV10": 1.28, "RPBE": 1.69}, {"member": "acac", "note": "Cl* + Hacac → acac* + HCl. acac is acetylacetonate. HSE06-D3(BJ), RPBE and rev-vdW-DF2 are less sure here. Its own record lists a doubt.", "r²SCAN+rVV10": 1.16, "HSE06-D3(BJ)": 1.28, "rev-vdW-DF2": 0.71, "RPBE": 1.22}, {"member": "hfac", "note": "Cl* + Hhfac → hfac* + HCl. hfac is hexafluoroacetylacetonate. The gap all but closes on the way. The surface after is in the lowest form that was found with the ligand on that atom, and not the path's own. In that form the metal atom has moved by 1.8 Å, and the value includes that. Its own record lists a doubt.", "r²SCAN+rVV10": 1.43, "rev-vdW-DF2": 1.35, "RPBE": 1.48, "HSE06-D3(BJ)": 1.65}], "agreement": {"margin": 0.03, "all methods but RPBE": {"on_each_member's_sign": {"agree": 3, "disagree": 0}, "on_each_pair's_order": {"agree": 2, "disagree": 1}}, "all methods": {"on_each_member's_sign": {"agree": 4, "disagree": 0}, "on_each_pair's_order": {"agree": 4, "disagree": 2}}, "HSE06-D3(BJ) against r²SCAN+rVV10": {"on_each_member's_sign": {"agree": 3, "disagree": 0}, "on_each_pair's_order": {"agree": 3, "disagree": 0}, "mean_difference": 0.17, "mean_absolute_difference_as_percent_of_the_mean_size": 15.7, "mean_absolute_difference_in_changes_between_members_as_percent_of_their_mean_size": 13.0}, "rev-vdW-DF2 against r²SCAN+rVV10": {"on_each_member's_sign": {"agree": 3, "disagree": 0}, "on_each_pair's_order": {"agree": 2, "disagree": 1}, "mean_difference": -0.143, "mean_absolute_difference_as_percent_of_the_mean_size": 19.4, "mean_absolute_difference_in_changes_between_members_as_percent_of_their_mean_size": 71.4}, "RPBE against r²SCAN+rVV10": {"on_each_member's_sign": {"agree": 4, "disagree": 0}, "on_each_pair's_order": {"agree": 5, "disagree": 1}, "mean_difference": 0.23, "mean_absolute_difference_as_percent_of_the_mean_size": 20.3, "mean_absolute_difference_in_changes_between_members_as_percent_of_their_mean_size": 58.4}}}]}